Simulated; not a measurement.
{"formula": "MnP3O9", "space_group": "P2_12_12_1", "property": "magnetic ground state among collinear orders", "method": {"name": "r²SCAN+U (U = 1.7 eV on Mn)", "program": "dft", "known_error": "On oxides and halides with a U in our tests, it told rightly whether a magnet has a net moment or is an antiferromagnet in 158 of 184, missed measured ordered moments by 0.3 μB on average, and gave an order to 10 of 11 that really have none. Its competing phases and elements may have used any of our builds. Put on one zero, their energies agreed within 0.13 meV per atom in nine of ten, but about one magnetic run in fifty ended in another state."}, "notes": ["The moments are spins alone, and a site's is that within a sphere whose radius is about 0.4 of its atom's shortest bond.", "A label such as O2 counts that element's sites, in the structure's order.", "In our tests on oxides, the gap in r²SCAN with a U missed measured ones by 0.5 eV on average, and was about as often too wide as too narrow."], "caution": "Some of these results are doubtful; see the notes after them.", "values": {"magnetic_order": "antiferromagnetic", "kind_of_order_is_decided_in_this_method": true, "net_moment_μB_per_formula_unit": 0.0, "site_moments_μB": {"Mn": [3.35, -3.35], "O2": [0.03, -0.03]}, "list_of_orders": [{"order": "spins opposed in half of the Mn–Mn pairs at 5.11 Å and half at 5.24 Å", "energy_meV_per_magnetic_atom": -0.6}, {"order": "the ground state's order (spins opposed in all of the Mn–Mn pairs at 5.11 Å and none at 5.24 Å)", "energy_meV_per_magnetic_atom": -0.6}, {"order": "spins opposed in none of the Mn–Mn pairs at 5.11 Å and all at 5.24 Å", "energy_meV_per_magnetic_atom": -0.4}, {"order": "spins opposed in all of the Mn–Mn pairs at 5.11 Å and half at 5.24 Å", "energy_meV_per_magnetic_atom": -0.3}, {"order": "parallel spins", "energy_meV_per_magnetic_atom": 0}]}, "structure": {"cell": {"a": 8.285, "b": 8.324, "c": 8.873}, "sites": [["Mn", "4a", 0.1399, 0.1359, 0.3543], ["P", "4a", 0.0322, 0.6803, 0.8056], ["P", "4a", 0.1738, 0.5058, 0.3042], ["P", "4a", 0.2051, 0.1995, 0.9449], ["O", "4a", 0.0432, 0.2325, 0.8513], ["O", "4a", 0.0923, 0.1172, 0.5917], ["O", "4a", 0.0902, 0.5892, 0.177], ["O", "4a", 0.0936, 0.3618, 0.3723], ["O", "4a", 0.1341, 0.8178, 0.8624], ["O", "4a", 0.1508, 0.5406, 0.7469], ["O", "4a", 0.1614, 0.1675, 0.1027], ["O", "4a", 0.1873, 0.912, 0.3572], ["O", "4a", 0.2104, 0.6272, 0.4374]], "relaxed_in": "r²SCAN+U (U = 1.7 eV on Mn)", "starting_structure": "a calculated one from the Materials Project"}, "ground_state": {"method": "r²SCAN+U", "program": "dft", "energy_above_hull_meV_per_atom": 9}, "notes_on_the_results": {"notes": ["By their coarse meshes of k-points, the list's energies can be several meV off.", "The lowest orders that were compared lie within 1 meV per magnetic atom of each other, so in this method the crystal would order only below about 10 K, if at all, unless other pairs of spins couple more strongly.", "The crystal lies 9 meV per atom above another structure of this formula, one from the Materials Project in space group Pccn.", "Spins are opposed in all of the Mn–Mn pairs at 5.11 Å and in none at 5.24 Å. The spins form alternating (100) layers, 1.8 to 2.3 Å apart.", "This is the lowest state found from 11 collinear starts. The list's distances and energies, per Mn, are from rougher runs with fewer k-points, on the structure relaxed from parallel spins. With the full k-points, and relaxed only where that promised a gain, this state lies 0.6 meV per Mn below parallel spins. Relaxing this order promised next to no gain, so its structure is the one to which the parallel start relaxed. The list leaves out further states, from −0.2 up.", "The electrons with a U may settle in several states, and this is the lowest that a search found in this cell."]}}